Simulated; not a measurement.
{"formula": "Ta5Ru6Rh", "space_group": "Immm", "property": "Bader charges", "method": {"name": "r²SCAN, with Bader's analysis of the density", "program": "our DFT code", "known_error": "In our tests on over 100 crystals, our DFT code's and VASP's mean charges of an element differed by 0.01 e in the median, and by about 0.3 e at most, in perchlorates, where our DFT code's match a calculation with all the electrons."}, "notes": ["Sites are numbered by element in the order of the structure's list, and are given only where an element's atoms differ by 0.05 e or more.", "A Bader charge is not an oxidation state: in a salt it's usually smaller, and in an alloy it also counts how the atoms share the space.", "Our own script averages the atoms' charges, and gives any maximum of the density on a bond between two like atoms of a non-metal or metalloid to those atoms.", "Electrons between the atoms, as in an electride, count as an atom's unless the density has a maximum there.", "The values leave out spin–orbit coupling."], "structure": {"cell": {"a": 4.253, "b": 6.854, "c": 12.707}, "sites": [["Ta", "2a", 0, 0, 0], ["Ta", "4i", 0, 0, 0.36], ["Ta", "4j", 0.5, 0, 0.1816], ["Ru", "4h", 0, 0.282, 0.5], ["Ru", "8l", 0, 0.2315, 0.1686], ["Rh", "2d", 0.5, 0, 0.5]], "relaxed_in": "r²SCAN", "starting_structure": "a calculated one from the Alexandria database"}, "values": {"mean_charges_e": {"Ta": 1.35, "Ru": -1.02, "Rh": -0.62}, "charges_of_unlike_sites_e": {"Ta1": 1.35, "Ta2": 1.37, "Ta3": 1.31, "Ru1": -0.97, "Ru2": -1.04}, "mean_basin_volumes_Å3": {"Ta": 12.9, "Ru": 17.4, "Rh": 16.3}}, "ground_state": {"method": "r²SCAN", "program": "our DFT code", "energy_above_hull_meV_per_atom": 31, "magnetic_order": "none"}, "run_times": {"this_property": ["Our DFT code, r²SCAN single point with Bader charges (12 atoms, 480 k-points): 52 s on 4 vCPUs (AMD EPYC)."]}}